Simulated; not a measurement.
{"formula": "AuAs2Te", "space_group": "P2/m", "property": "orbital make-up of the electronic states", "method": {"name": "r²SCAN, with Löwdin's projections of the states", "program": "our DFT code", "known_error": "In our tests on 61 crystals, our DFT code and VASP agreed within 0.05 eV on a centre and 1 point on a share nine times in ten, but another choice of orbitals often changes a share by 10 to 60% of itself, and typically moves a centre by 0.1 eV, or by 0.3 for an early metal's d and 0.7 for a metal's p."}, "notes": ["Our DFT code projects the states on free atoms' orbitals, made orthogonal by Löwdin's method, and our own script averages over energy, so counts and shares are approximate.", "A shell's centre is the mean energy of the middle 80% of its filled states, over all its element's atoms, and its marks are the means around their 10% and 90% points. Its count includes its share of the bonds, so a formally empty shell has one too.", "Energies are from the Fermi level, and states are counted down to −12 eV, or −17 for As 4s, As 4p, Te 5s and Te 5p. A shell may have gaps between its marks, so its centre is a mean and needn't be a level. Weight in a distant band can pull a mark far out, and the centre too.", "Densities of states are of both spins, and are converged to about 5%, except beside narrow peaks and in dips. Those at the Fermi level are averaged over about 0.1 eV, so beside a steep edge they take in its tail.", "The rest of the states lies in shells that aren't named, such as most elements' outer s, or in no orbital, as between the atoms. Most metals' empty p shells aren't projected on, so their neighbours' counts and shares take in part of that weight.", "These states are calculated without spin–orbit coupling, which would split Au 5d and Te 5p."], "structure": {"cell": {"a": 4.833, "b": 3.976, "c": 4.947, "beta": 107.99}, "sites": [["Au", "1a", 0, 0, 0], ["As", "2n", 0.2641, 0.5, 0.8114], ["Te", "1g", 0.5, 0, 0.5]], "relaxed_in": "r²SCAN", "starting_structure": "a calculated one from the Alexandria database"}, "values": {"filled_shells": {"Au 5d": {"electrons_per_atom": 9.5, "centre_eV": -4.89, "lower_mark_eV": -6.0, "upper_mark_eV": -3.2}, "As 4s": {"electrons_per_atom": 1.8, "centre_eV": -10.92, "lower_mark_eV": -13.6, "upper_mark_eV": -4.5}, "As 4p": {"electrons_per_atom": 3.4, "centre_eV": -3.66, "lower_mark_eV": -8.1, "upper_mark_eV": -0.8}, "Te 5s": {"electrons_per_atom": 1.9, "centre_eV": -11.67, "lower_mark_eV": -13.7, "upper_mark_eV": -5.8}, "Te 5p": {"electrons_per_atom": 3.9, "centre_eV": -3.7, "lower_mark_eV": -7.2, "upper_mark_eV": -0.9}}, "states_at_the_fermi_level_per_eV_per_atom": 0.4, "mean_states_per_eV_per_atom_in_ranges_from_the_fermi_level": {"−1.5 to 0 eV": 0.42, "−0.3 to 0 eV": 0.44, "0 to 0.3 eV": 0.42, "0 to 1.5 eV": 0.42}, "shares_at_the_fermi_level_percent": {"As 4p": 49, "Te 5p": 27, "Au 5d": 9, "As 4s": 4, "Te 5s": 2, "the rest": 9}, "states_at_the_fermi_level_per_eV_per_atom_of_its_element": {"Au 5d": 0.14, "As 4s": 0.029, "As 4p": 0.39, "Te 5s": 0.038, "Te 5p": 0.43}}, "ground_state": {"method": "r²SCAN", "program": "our DFT code", "energy_above_hull_meV_per_atom": 127, "magnetic_order": "none"}, "notes_on_the_results": {"notes": ["Within 1.5 eV of the Fermi level the density of states, per eV and atom and averaged over about 0.1 eV, is highest (0.51) at +1.35 eV. Within 1.5 eV of the Fermi level it is lowest (0.34) at +0.95 eV."]}, "run_times": {"this_property": ["Our DFT code, r²SCAN single point with density of states (4 atoms, 576 k-points, 3,332-point k-mesh for the density of states): 18 s on 16 vCPUs (Intel Xeon)."]}}